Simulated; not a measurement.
{"formula": "BaUMoO6", "space_group": "C2/c", "property": "effective masses", "method": {"name": "r²SCAN+U without spin–orbit coupling or phonons, as the bare bands' conductivity masses, averaged over each edge's carriers at 300 K", "program": "The DFT code and BoltzTraP2 26.3.1"}, "notes": ["A carrier's mass is the harmonic mean over directions.", "The distance to the next band is the least at one k-point, among the states within 0.1 eV of the edge.", "The masses are averaged over magnetic domains.", "The moments are held in their order, which a real crystal may have lost at 300 K. Another order, even of nearly the same energy, can halve or double a heavy mass.", "Values are capped at 50 mₑ. A heavier mass is only rough, and the interpolation's noise can make it far too light.", "These masses can depend strongly on the U, and with the same U two codes differed by a quarter in one of our tests. Real carriers in such a crystal may hop as small polarons, which are left out.", "In reality an actinide's 5f bands are much changed by spin–orbit coupling and by correlation, which are left out, so the figures for any edge that is made of them are only a rough guide.", "The remaining notes are on the crystal's structure and ground state.", "The gap in r²SCAN+U may be too narrow, but a U on Mo or W can also open a gap in a crystal that is really a metal.", "r²SCAN+U can choose the wrong magnetic order, or give one to a crystal that really has none.", "With a U, an order of the d orbitals can distort a crystal far more than it really does."], "caution": "Some of these results are doubtful; see the notes after them.", "structure": {"cell": {"a": 5.68, "b": 9.456, "c": 11.308, "beta": 91.5}, "sites": [["Ba", "4a", 0, 0, 0], ["U", "4e", 0, 0.3335, 0.25], ["Mo", "4e", 0, 0.6769, 0.25], ["O", "8f", 0.1267, 0.4973, 0.8455], ["O", "8f", 0.1828, 0.1937, 0.8511], ["O", "8f", 0.1899, 0.1879, 0.347]], "relaxed_in": "r²SCAN+U (U = 1 eV on uranium and 2.7 eV on Mo)", "starting_structure": "a calculated one from the Alexandria database"}, "values": {"electron_mass_mₑ": "over 50", "electron_masses_by_direction_mₑ": {"at 11° from a": "over 50", "at 11° from the normal to the ab plane": "over 50", "along b": "over 50"}, "electron_density_of_states_mass_mₑ": 31, "effective_density_of_conduction_states_at_300_K_per_cm3": 4.3e+21, "distance_to_the_next_conduction_band_of_its_spin_eV": 0.0, "hole_mass_mₑ": 4.6, "hole_masses_by_direction_mₑ": {"at 8° from a": 2.0, "at 8° from the normal to the ab plane": 7.6, "along b": 33}, "hole_density_of_states_mass_mₑ": 5.8, "effective_density_of_valence_states_at_300_K_per_cm3": 3.5e+20, "distance_to_the_next_valence_band_of_its_spin_eV": 0.0}, "ground_state": {"method": "r²SCAN+U", "program": "dft", "energy_above_hull_meV_per_atom": 126, "magnetic_order": "antiferromagnetic"}, "notes_on_the_results": {"notes": ["Electrons: 280 mₑ at 11° from a, 310 at 11° from the normal to the ab plane and 790 along b, with a harmonic mean of 370. Their density-of-states mass, with all bands and valleys, is 30.7 mₑ. At the edge's own wavevector, the next band of its spin lies 0.03 eV higher. Among the states within 0.1 eV of the edge, that vertical distance falls to zero.", "HSE06 puts a band edge in another valley, so the masses may differ from these.", "The magnetic cell is twice as large as the crystal's primitive cell. That folds the bands, so the next band can be the same one, brought from another wavevector.", "The remaining notes are on the crystal's structure and ground state.", "The crystal's relaxation began in space group P-31c with 18 atoms in the primitive cell, and didn't keep that symmetry.", "The ground state's band edges weren't searched for again with spin–orbit coupling, so its gap with that may be too wide."], "on_the_method": {"known_error": "We have no test on magnets or on bands as narrow as its electrons' and holes', whose masses depend strongly on the functional and the U, and whose real carriers often hop as small polarons."}}, "run_times": {"this_property": ["r²SCAN+U single point with band energies, 6 runs (36 atoms, 64 k-points, spin-polarised): from 2.7 min (bands at 1 k-point) to 12 min (bands at 320 k-points) on 16 vCPUs (Intel Xeon), summing to 40 min.", "BoltzTraP2, band interpolation and Boltzmann transport (36 atoms, 22 bands, 273 irreducible k-points): 9 s on 4 vCPUs (AMD EPYC).", "Together these used 11 vCPU-hours."]}}